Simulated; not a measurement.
{"series": "A surface atom desorbs with its end groups (the earlier steps: 3 × HF on one cation; what leaves with it: F₃)", "what_changes": "the surface and its site", "about": "These values are gathered from the members' own records, and the series may have further members that aren't given here. A pair of members is compared in the methods that have both. The methods disagree on it if two put it in opposite orders, each by more than any stated margin, and it's otherwise too close to tell if one is within that margin. Signs are counted likewise. A percentage is null where the mean size is within the margin. Agreement between methods doesn't show that they're right.", "quantities": [{"quantity": "the largest rise on the whole way from the reactants to the products, any desorption included, in eV", "methods_and_checks": ["Plane-wave PAW DFT on slabs in the DFT code, with no zero-point terms. A learned potential proposed the structures, r²SCAN+rVV10 converged them, and any other method is a single point on those. This sort of step hasn't been checked against measurements. Where 17 saddles from the same search were set against experiments, mostly for small molecules on silicon and metals, r²SCAN+rVV10's energy from the gas was off by 0.38 eV on average (70% of their mean size), and too low in 16. RPBE has no dispersion term, so can put a state that dispersion binds, as it does a large adsorbed molecule, far too high. The methods' agreement is therefore also counted without it."], "members": [{"member": "bare GaP(110); Ga", "r²SCAN+rVV10": 2.21, "HSE06-D3(BJ)": 2.15, "rev-vdW-DF2": 1.87, "RPBE": 1.17, "ωB97M-V": 2.1}, {"member": "bare GaSb(110); Ga", "note": "No saddle was found.", "r²SCAN+rVV10": 1.73, "HSE06-D3(BJ)": 1.68, "rev-vdW-DF2": 1.45, "RPBE": 0.86, "ωB97M-V": 1.63}, {"member": "bare InAs(110); In", "note": "Its own record lists a doubt.", "r²SCAN+rVV10": 2.6, "HSE06-D3(BJ)": 2.54, "rev-vdW-DF2": 2.11, "RPBE": 1.4, "ωB97M-V": 2.45}, {"member": "bare amorphous InGaZnO₄; Ga", "note": "Its own record lists a doubt. It's at Ga84, which its earlier steps chose, so other members may be at other sites of the glass.", "r²SCAN+rVV10": 3.77, "HSE06-D3(BJ)": 3.48, "rev-vdW-DF2": 3.09, "RPBE": 2.2, "ωB97M-V": 3.68}, {"member": "bare α-Al₂O₃(0001); Al", "note": "Its own record lists a doubt.", "r²SCAN+rVV10": 6.06, "HSE06-D3(BJ)": 5.97, "rev-vdW-DF2": 5.51, "RPBE": 4.67, "ωB97M-V": 5.97}], "agreement": {"margin": 0.03, "all methods but RPBE": {"on_each_member's_sign": {"agree": 5, "disagree": 0}, "on_each_pair's_order": {"agree": 10, "disagree": 0}}, "all methods": {"on_each_member's_sign": {"agree": 5, "disagree": 0}, "on_each_pair's_order": {"agree": 10, "disagree": 0}}, "HSE06-D3(BJ) against r²SCAN+rVV10": {"on_each_member's_sign": {"agree": 5, "disagree": 0}, "on_each_pair's_order": {"agree": 10, "disagree": 0}, "mean_difference": -0.11, "mean_absolute_difference_as_percent_of_the_mean_size": 3.4, "mean_absolute_difference_in_changes_between_members_as_percent_of_their_mean_size": 5.0}, "rev-vdW-DF2 against r²SCAN+rVV10": {"on_each_member's_sign": {"agree": 5, "disagree": 0}, "on_each_pair's_order": {"agree": 10, "disagree": 0}, "mean_difference": -0.468, "mean_absolute_difference_as_percent_of_the_mean_size": 14.3, "mean_absolute_difference_in_changes_between_members_as_percent_of_their_mean_size": 9.9}, "ωB97M-V against r²SCAN+rVV10": {"on_each_member's_sign": {"agree": 5, "disagree": 0}, "on_each_pair's_order": {"agree": 10, "disagree": 0}, "mean_difference": -0.108, "mean_absolute_difference_as_percent_of_the_mean_size": 3.3, "mean_absolute_difference_in_changes_between_members_as_percent_of_their_mean_size": 1.4}, "RPBE against r²SCAN+rVV10": {"on_each_member's_sign": {"agree": 5, "disagree": 0}, "on_each_pair's_order": {"agree": 10, "disagree": 0}, "mean_difference": -1.21, "mean_absolute_difference_as_percent_of_the_mean_size": 37.1, "mean_absolute_difference_in_changes_between_members_as_percent_of_their_mean_size": 17.1}}}, {"quantity": "the reaction energy, in eV", "methods_and_checks": ["Plane-wave PAW DFT on slabs in the DFT code, with no zero-point terms. A learned potential proposed the structures, r²SCAN+rVV10 converged them, and any other method is a single point on those. This sort of step hasn't been checked against measurements. Where 17 saddles from the same search were set against experiments, mostly for small molecules on silicon and metals, r²SCAN+rVV10's energy from the gas was off by 0.38 eV on average (70% of their mean size), and too low in 16. RPBE has no dispersion term, so can put a state that dispersion binds, as it does a large adsorbed molecule, far too high. The methods' agreement is therefore also counted without it."], "members": [{"member": "bare GaP(110); Ga", "r²SCAN+rVV10": 2.21, "HSE06-D3(BJ)": 2.15, "rev-vdW-DF2": 1.87, "RPBE": 1.17, "ωB97M-V": 2.1}, {"member": "bare GaSb(110); Ga", "r²SCAN+rVV10": 1.73, "HSE06-D3(BJ)": 1.68, "rev-vdW-DF2": 1.45, "RPBE": 0.86, "ωB97M-V": 1.63}, {"member": "bare InAs(110); In", "note": "Its own record lists a doubt.", "r²SCAN+rVV10": 2.6, "HSE06-D3(BJ)": 2.54, "rev-vdW-DF2": 2.11, "RPBE": 1.16, "ωB97M-V": 2.45}, {"member": "bare amorphous InGaZnO₄; Ga", "note": "Its own record lists a doubt. It's at Ga84, which its earlier steps chose, so other members may be at other sites of the glass. ", "r²SCAN+rVV10": 3.58, "HSE06-D3(BJ)": 2.94, "rev-vdW-DF2": 2.57, "RPBE": 0.79, "ωB97M-V": 3.46}, {"member": "bare α-Al₂O₃(0001); Al", "note": "Its own record lists a doubt.", "r²SCAN+rVV10": 6.06, "HSE06-D3(BJ)": 5.97, "rev-vdW-DF2": 5.51, "RPBE": 4.67, "ωB97M-V": 5.97}], "agreement": {"margin": 0.03, "all methods but RPBE": {"on_each_member's_sign": {"agree": 5, "disagree": 0}, "on_each_pair's_order": {"agree": 10, "disagree": 0}}, "all methods": {"on_each_member's_sign": {"agree": 5, "disagree": 0}, "on_each_pair's_order": {"agree": 6, "disagree": 3, "too_close_to_tell": 1}}, "HSE06-D3(BJ) against r²SCAN+rVV10": {"on_each_member's_sign": {"agree": 5, "disagree": 0}, "on_each_pair's_order": {"agree": 10, "disagree": 0}, "mean_difference": -0.18, "mean_absolute_difference_as_percent_of_the_mean_size": 5.6, "mean_absolute_difference_in_changes_between_members_as_percent_of_their_mean_size": 12.1}, "rev-vdW-DF2 against r²SCAN+rVV10": {"on_each_member's_sign": {"agree": 5, "disagree": 0}, "on_each_pair's_order": {"agree": 10, "disagree": 0}, "mean_difference": -0.534, "mean_absolute_difference_as_percent_of_the_mean_size": 16.5, "mean_absolute_difference_in_changes_between_members_as_percent_of_their_mean_size": 16.7}, "ωB97M-V against r²SCAN+rVV10": {"on_each_member's_sign": {"agree": 5, "disagree": 0}, "on_each_pair's_order": {"agree": 10, "disagree": 0}, "mean_difference": -0.114, "mean_absolute_difference_as_percent_of_the_mean_size": 3.5, "mean_absolute_difference_in_changes_between_members_as_percent_of_their_mean_size": 1.4}, "RPBE against r²SCAN+rVV10": {"on_each_member's_sign": {"agree": 5, "disagree": 0}, "on_each_pair's_order": {"agree": 6, "disagree": 3, "too_close_to_tell": 1}, "mean_difference": -1.51, "mean_absolute_difference_as_percent_of_the_mean_size": 46.5, "mean_absolute_difference_in_changes_between_members_as_percent_of_their_mean_size": 42.3}}}]}